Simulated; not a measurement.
{"formula": "Ag2CdSnSe2S2", "space_group": "Fmm2", "property": "vacancy", "of": {"defect": "Sn vacancy", "ends_as": "Se on Sn's site beside a vacancy of Se", "charge": 0}, "method": {"name": "r²SCAN+rVV10 supercell, relaxed in a fixed cell", "program": "dft", "known_error": "In 25 pure metals the vacancy's energy was 0.3 eV from the measured one on average and up to 1.1 eV off, and five vacancies other than O's in compounds with a gap were 0.2 to 1.1 eV too low; no alloy or metallic compound was checked, and of magnetic compounds only two oxides, whose O vacancies were 0.3 and 0.9 eV too high."}, "notes": ["It is in a supercell of 64 atoms that repeats every 11.7 Å.", "In the compound the chemical potential of Sn is at most its element's, and wherever it is lower, the vacancy costs less by as much.", "This functional tends to spread electrons that may really be localised, with a distortion and a deep level, and no starting structure was made to localise a single one.", "Only the neutral defect was calculated, though in a crystal with a gap a charged one may cost less.", "The values leave out spin–orbit coupling.", "The remaining notes are on the crystal's structure and ground state.", "r²SCAN+rVV10 puts Cu's and Ag's filled d levels too high, so such a compound's gap is typically 0.6 to 1.1 eV too narrow, and can close."], "caution": "Some of these results are doubtful; see the notes after them.", "structure": {"cell": {"a": 8.147, "b": 8.372, "c": 12.096}, "sites": [["Ag", "8b", 0.25, 0.25, 0], ["Cd", "4a", 0, 0, 0.2307], ["Sn", "4a", 0, 0, 0.7364], ["Se", "8c", 0, 0.2445, 0.8604], ["S", "8d", 0.2376, 0, 0.6143]], "relaxed_in": "r²SCAN+rVV10", "starting_structure": "a calculated one from the Open Quantum Materials Database"}, "values": {"formation_energy_with_its_atom_put_in_its_element_eV": 4.02, "the_same_with_no_atom_moved_eV": 5.49, "element_as": "grey Sn (space group Fd-3m)", "change_of_net_moment_muB": 0.0}, "ground_state": {"method": "r²SCAN+rVV10", "program": "dft", "energy_above_hull_meV_per_atom": 24, "magnetic_order": "none"}, "notes_on_the_results": {"notes": ["Relaxing moves the nearest atoms: 2 S by 0.24 Å outwards on average; 2 Se by 0.01 to 1.92 Å inwards. That counts only the distance from the site, and the whole move is up to 3.16 Å. One Se atom moves into the empty site and leaves its own, so the defect is an antisite beside a vacancy of Se. The distances that shorten by 0.4 Å or more, to under 3.6 Å, are 1 Se–Se from 4.09 to 2.52 Å, 2 S–Se from 4.10 to 2.47 Å, 1 Ag–Cd from 4.04 to 3.33 Å, 1 Ag–Ag from 4.07 to 3.51 Å and 3 Ag–Cd from 4.04 to 3.52 Å.", "The crystal's gap in r²SCAN+rVV10 is 0.31 eV, and the vacancy leaves 2.0 electrons in the conduction band or near it. Electrons or holes crowd the band of so small a cell, and an estimate of that, 0.04 eV, has been taken off the energy. Even so, the vacancy's energy can lie 0.5 eV from a lone one's.", "A learned potential (PET-OMat) gave DFT its first guess. It also pushed the atoms around this vacancy to look for other minima, and the lowest that it reached in that way led DFT to a higher form. Seven further starting structures for DFT had a new bond or two between the vacancy's anions, or one anion moved into the empty site. One of the second kind gave the lowest form. Also relaxed: the same site from a starting structure with an anion in the empty site, 0.16 eV higher (its largest move is S's 2.32 Å and its shortest new contact is S–Se at 2.24 Å); the same site from a pushed guess, 0.22 eV higher (its largest move is S's 1.04 Å and its shortest new contact is S–Se at 2.26 Å); the same site from a starting structure with bonded anions, 0.23 eV higher (its largest move is Se's 0.95 Å and its shortest new contact is S–Se at 2.28 Å); the same site from its first guess, 0.36 eV higher; the same site from a starting structure with bonded anions, 0.45 eV higher; the same site from a starting structure with bonded anions, 0.52 eV higher; the same site from a starting structure with bonded anions, 0.75 eV higher."]}, "run_times": {"this_property": ["The learned potential PET-OMat, relaxations of a supercell with a vacancy (63 atoms, 1 defect position): 43 s on 16 vCPUs (AMD EPYC).", "r²SCAN+rVV10 relaxation in a fixed cell, 12 runs (9 k-points): from 89 s (63 atoms, 9 steps) to 6.4 min (63 atoms, 21 steps) on 16 vCPUs (Intel Xeon), summing to 36 min.", "r²SCAN+rVV10 single point, 25 runs (63 atoms): from 48 s (9 k-points) to 5.7 min (9 k-points, spin-polarised) on 16 vCPUs (Intel Xeon), summing to 58 min.", "r²SCAN+rVV10 single point (8 atoms, 72 k-points): 17 s on 4 vCPUs (Intel Xeon).", "Together these used 25 vCPU-hours.", "Its runs, timed or not, include those on the perfect crystal, but not any shared ones behind its element's energy."]}}